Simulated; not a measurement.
{"formula": "Rh3Ir", "space_group": "Cmmm", "property": "optical response and colour of a metal", "method": {"name": "r²SCAN", "program": "dft", "known_error": "In our tests on 21 metals, its reflectance near 633 nm missed the measured one by 4 percentage points in the median, but by 19 to 28 in copper, TiN and AuAl₂, and in an earlier test by 38 in VN."}, "notes": ["The spectrum is that of independent particles, without local fields or spin–orbit coupling. The free electrons' damping isn't calculated, but taken as 0.1 eV. The transitions between bands are smeared by 0.1 eV, and their lifetimes, which would smooth peaks and dips, are left out.", "A reflectance is a flat surface's at normal incidence, and the colour is that of its mirror reflection in daylight. They and ε are means over polarisations. The film is free-standing and has that mean ε, and the sunlight is AM1.5G. The sphere is far smaller than the wavelength, and a value for a range is a mean over photon energy.", "The lowest plasmon is taken as the first energy at which ε₁ rises through zero with an ε₂ under 2, or under 5 if that zero is sharp. The strongest peak of energy loss can lie far higher. Over 8 eV ε₁ often grazes zero, so the plasmon can be many eV wide, and another zero could have counted. Its energy hasn't been tested against measurement."], "structure": {"cell": {"a": 5.387, "b": 7.627, "c": 2.693}, "sites": [["Rh", "2a", 0, 0, 0], ["Rh", "4f", 0.25, 0.25, 0.5], ["Ir", "2b", 0.5, 0, 0]], "relaxed_in": "r²SCAN", "starting_structure": "a calculated one from the Alexandria database"}, "values": {"unscreened_plasma_energy_of_free_electrons_eV": 9.61, "least_unscreened_plasma_energy_over_polarisations_eV": 9.53, "polarisation_of_plasmon_and_onset": "none, as they are those of the mean ε", "lowest_plasmon_eV": 9.07, "interband_onset_eV": null, "reflectance_percent": {"450 nm": 77, "550 nm": 82, "633 nm": 81, "650 nm": 81}, "permittivity_at_633_nm": {"ε1": -36, "ε2": 37}, "interband_ε2": {"0.5 eV": 116, "0.75 eV": 68, "1 eV": 53, "1.25 eV": 48, "1.5 eV": 47, "2 eV": 35, "3 eV": 16, "5 eV": 3.8}, "plasmonic_quality_−ε1/ε2_at_633_nm": 0.96, "colour_CIELAB": {"L*": 92, "a*": -1, "b*": 3, "C*": 3}, "sunlight_absorbed_by_an_opaque_piece_percent": 17, "daylight_through_a_10_nm_film_percent": 9, "width_of_hyperbolic_range_eV": 0.0, "absorption_of_a_small_sphere_in_water_um2_per_um3": {"400 to 700 nm": 6.4, "700 to 1350 nm": 1.5}, "mean_interband_ε2_from_800_to_2500_nm": 61}, "ground_state": {"method": "r²SCAN", "program": "dft", "energy_above_hull_meV_per_atom": 6, "magnetic_order": "none"}, "notes_on_the_results": {"notes": ["The free electrons' plasma energy is 9.61 eV (9.5 along a, 9.5 along b and 9.8 along c). With the transitions between bands, the lowest plasmon lies at 9.07 eV, where the mean ε₁ rises through zero and ε₂, with the free electrons' part, is 1.7.", "The mean ε₂ of the transitions between bands is already over 1 at 0.3 eV, the lowest energy that is looked at, so no onset is given. A clear window, in which it stays under 1 just above the plasmon, is looked for only where the plasmon lies under 5 eV.", "The absorption of a small sphere of it in water has no strong, clear peak between 0.5 and 5 eV, but rises to 74 μm² per μm³ by 5 eV. The sphere's plasmon needs ε₁ near −3.5 and a small ε₂."]}, "run_times": {"this_property": ["r²SCAN single point with independent-particle optics (4 atoms, 1,024 k-points, 76 bands, k·p interpolation between the k-points): 1.7 min on 4 vCPUs (Intel Xeon)."]}}